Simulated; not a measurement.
{"formula": "Sc3SbTe2", "space_group": "Immm", "property": "electric field gradients and quadrupole couplings", "method": {"name": "r²SCAN+rVV10", "program": "dft", "known_error": "In our tests on 74 crystals, 83 quadrupole couplings of various elements lay typically 10% from the measured ones, and within 25% four times in five, though small ones can be far off."}, "notes": ["The gradients are for atoms at rest. Vzz is the tensor's principal value of largest size. A coupling is the size of eQVzz/h, for the isotope's tabulated quadrupole moment Q (Stone, IAEA, INDC(NDS)-0833, 2021). A site's number counts its element's sites in the structure's order.", "Spin–orbit coupling is left out, which can move the gradients at and beside Sb and Te. In our tests it moved some heavy elements' by next to nothing, and Bi's in Bi₂Se₃ by over half."], "caution": "Some of these results are doubtful; see the notes after them.", "values": {"sites": {"Sc1": {"Vzz_1e21_V_per_m2": -2.15, "asymmetry": 0.02, "isotope": "45Sc", "quadrupole_coupling_size_MHz": 11.4, "highest_NQR_line_MHz": 2.45}, "Sc2": {"Vzz_1e21_V_per_m2": 0.91, "asymmetry": 0.2, "isotope": "45Sc", "quadrupole_coupling_size_MHz": 4.82, "highest_NQR_line_MHz": 1.03}, "Sb": {"Vzz_1e21_V_per_m2": 3.19, "asymmetry": 0.27, "Vzz_axis": "along b (towards a neighbouring Sc)", "isotope": "121Sb", "quadrupole_coupling_size_MHz": 41.9, "highest_NQR_line_MHz": 12.4}, "Te": {"Vzz_1e21_V_per_m2": -2.11, "asymmetry": 0.2}}}, "structure": {"cell": {"a": 4.147, "b": 5.846, "c": 12.47}, "sites": [["Sc", "2a", 0, 0, 0], ["Sc", "4i", 0, 0, 0.3416], ["Sb", "2d", 0.5, 0, 0.5], ["Te", "4j", 0.5, 0, 0.1692]], "relaxed_in": "r²SCAN+rVV10", "starting_structure": "a calculated one from the Alexandria database"}, "ground_state": {"method": "r²SCAN+rVV10", "program": "dft", "energy_above_hull_meV_per_atom": 42, "magnetic_order": "none"}, "notes_on_the_results": {"notes": ["By Löwdin's projections, Sb's p orbital along the axis of Vzz holds 1.38 electrons, and the two across it 1.38 each on average. These counts move charge from anions to cations, so they compare only between sites with like neighbours, and to about 0.03 electron. In our tests an imbalance of under 0.2 electron followed the gradient poorly.", "At Sc1, Sc2 and Te, a coarser mesh of k-points may change the gradient by up to a quarter, or by 0.04 × 10²¹ V/m² where it is small."]}, "run_times": {"this_property": ["r²SCAN+rVV10 single point with electric field gradients, 2 runs (6 atoms): 9 s (1,125 k-points) and 15 s (2,880 k-points) on 16 vCPUs (AMD EPYC).", "r²SCAN+rVV10 single point (6 atoms, 576 k-points): 26 s on 4 vCPUs (AMD EPYC).", "Together these used 8.1 vCPU-minutes."]}}